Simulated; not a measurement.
{"formula": "Zr6MnAl2", "space_group": "P-62m", "property": "plasma frequency and Fermi velocity", "method": {"name": "r²SCAN", "program": "The DFT code and BoltzTraP2 26.3.1", "known_error": "In our tests on 28 metals, its plasma frequencies missed the measured ones by 13% in the median and were mostly too high, most of all in the magnets Fe and FeSn, at 1.7 and 2.6 times the measured."}, "notes": ["BoltzTraP2 interpolated the bands from 258 irreducible k-points. The sums over the Fermi surface are at 300 K, without spin–orbit coupling, averaged over magnetic domains. The plasma frequency is Drude's, unscreened. All electrons are taken to have one mean free path λ, which isn't calculated. Correlations that make electrons heavier are left out.", "These are the figures of the magnetic order that is given, and can change much with that order.", "The remaining notes are on the crystal's structure and ground state.", "r²SCAN can give a metal moments that are too large, or that the real one lacks, and can choose the wrong order."], "values": {"plasma_frequency_eV": 2.41, "rms_fermi_velocity_1e5_m_per_s": 2.26, "resistivity_times_mean_free_path_1e-16_ohm_m2": 20.9, "lowest_plasma_frequency_eV": 1.86, "highest_plasma_frequency_eV": 3.23, "resistivity_times_mean_free_path_along_best_axis_1e-16_ohm_m2": 13.2, "resistivity_times_mean_free_path_along_worst_axis_1e-16_ohm_m2": 29.7}, "structure": {"cell": {"a": 7.978, "c": 3.378}, "sites": [["Zr", "3f", 0.3894, 0, 0], ["Zr", "3g", 0.7377, 0, 0.5], ["Mn", "1a", 0, 0, 0], ["Al", "2d", "1/3", "2/3", 0.5]], "relaxed_in": "r²SCAN", "starting_structure": "a calculated one from the Alexandria database"}, "ground_state": {"method": "r²SCAN", "program": "dft", "energy_above_hull_meV_per_atom": 60, "magnetic_order": "antiferromagnetic"}, "notes_on_the_results": {"notes": ["The plasma frequency is 1.86 eV in the ab plane and 3.23 along c, with a root mean square of 2.41. On their own k-mesh, these sums have 0.89 states per eV and atom at the Fermi level.", "The resistivity times λ is 29.7 × 10⁻¹⁶ Ω m² in the ab plane and 13.2 along c, with a harmonic mean of 20.9."]}, "run_times": {"this_property": ["r²SCAN single point with band energies, 5 runs (18 atoms, 512 k-points, spin-polarised): from 82 s (bands at 48 k-points) to 2.8 min (bands at 320 k-points) on 16 vCPUs (AMD EPYC), summing to 11 min.", "BoltzTraP2, band interpolation and Boltzmann transport, 3 runs (18 atoms, 26 bands): from 4 s (48 irreducible k-points) to 5 s (258 irreducible k-points) on 4 vCPUs (AMD EPYC), summing to 14 s.", "Together these used 2.8 vCPU-hours."]}}